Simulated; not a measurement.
{"film": "organosilicate glass (SiCOH) with two methyl groups to three Si", "guest": "Ir", "method": "Plane-wave PAW DFT in our DFT code, at Γ, in fixed periodic cells with one added atom of the guest. Many starts were proposed by a learned potential, and r²SCAN found every structure here, with a cutoff of 330 eV, coarse grids and a held total spin. Energies are single points at those structures, with a free spin and the program's search for lower electronic states, in r²SCAN, r²SCAN+rVV10 and PBEsol at 570 eV, and in HSE06 and DD-PBE0 at 510 eV. (The cutoffs are smooth, and the program's warnings quote their upper ends, 10% higher.) Another method may prefer another site, spin or path than r²SCAN's. DD-PBE0 is PBE0 with 1/ε∞ of exact exchange, here 0.48. A full shell with a wide gap was tested for a magnetic state only in r²SCAN. There is no spin–orbit coupling, and no thermal or zero-point term. A cell's highest filled and lowest empty Kohn–Sham levels are given where they lie at the guest, shifted for its images, which can put them outside the gap.", "cells": "The film is modelled by 5 periodic cells, with no surface, which were chosen from 12 for a low energy and a wide gap. Each was built from chosen groups, with no dangling bond, by Wooten, Winer and Weaire's bond switching on our own rough springs, at a chosen 1.45 g/cm³, so its chemistry is assumed, and a deposited film has more defects. The learned potential PET-MAD-S 1.6 then relaxed each, with or without a brief anneal, and kept whichever of 50 or more local disturbances lowered it, and r²SCAN+rVV10 relaxed it to zero stress. This record uses 4 of them.", "check_against_measurements": "We found no measured energy of solution or charge level to check these against. Ten ions' bonds in silica, two silicate glasses and As₂Se₃ were a mean of 3.7% from those in X-ray absorption, and mostly too long, which missed our mark of 3%. The measured ions have compensating charges nearby, which these lack, and six are in a glass of another composition.", "known_errors": "Cells scatter by a median 0.14 eV, and in 10 trials another seed's first search moved the stablest energy by a mean of 0.15 eV (each about 6% of a typical one), and at worst by 0.65 eV. In cells four times as large, 9 energies at charge +1 moved by a mean of 0.02 eV (about 1%), 16 at +2 by 0.10 eV (2%), and 10 at higher charges by 0.25 eV (5%), and at worst by 0.53 eV. About a tenth of charged sites have a potential that is centred away from the guest, and can be further off. VASP's r²SCAN, at the same structures, differed from 21 energies of solution by a mean of 0.04 eV (1.5%). A search twice as hard found a site over 0.1 eV lower for 16 of 81 charges, and ended that much higher for 3. Real films have rarer and deeper sites, and other defects, than a few small cells do, and their density may differ.", "film_alone": {"atoms_in_a_cell": {"Si": 27, "C": 18, "O": 45, "H": 54}, "density_g_per_cm3": 1.6, "r²SCAN_permittivity_at_Γ_as_a_median_of_three_cells": {"static": 3.08, "optical": 2.09}, "gap_at_Γ_eV": {"r²SCAN": 6.3, "r²SCAN+rVV10": 6.16, "PBEsol": 5.66, "HSE06": 7.13, "DD-PBE0": 9.95}}, "definitions": "An energy of solution is that of moving one atom from its own crystal (fcc Ir, relaxed in each semilocal method on a dense mesh), or from the vacuum, to the lowest site found in a cell. Any electrons go to or from the middle of that method's gap. A real contact sets another Fermi level, and each eV higher adds the charge × 1 eV, so a negative energy needn't mean that the metal dissolves. A charge is the whole cell's, and needn't be the guest's oxidation state. Its images are corrected by Kumagai and Oba's scheme. Charges from −1 to +2 were tried. A learned potential relaxed over 100 starts in a cell, in its voids and its bonds, and at each charge r²SCAN relaxed the lowest few and some others. The guest replaces no atom, so a slow reaction with the film could end lower. A charge has values only if r²SCAN leaves no loose electron, hole or spin in the film in at least half of the cells, though the film's own bonds may take up or give a pair of electrons. A level under 0 or over the gap lies in a band. Two of the film's atoms count as bonded up to 0.33 Å over their covalent radii's sum, unless both are Si, Ge, B or P and they share two or more N, O or C neighbours. A bond is listed as broken or made only if their distance also changes by over 0.5 Å, and a metal's contacts with metals, Si or Ge aren't listed.", "stablest_charge_at_mid-gap": {"r²SCAN": "0", "r²SCAN+rVV10": "0", "PBEsol": "0", "HSE06": "0", "DD-PBE0": "+1"}, "its_mean_energy_of_solution_eV": {"from_its_crystal": {"r²SCAN": 3.95, "r²SCAN+rVV10": 4.1, "PBEsol": 4.26}, "from_the_free_atom": {"r²SCAN": -3.15, "r²SCAN+rVV10": -3.48, "PBEsol": -4.12, "HSE06": -2.54, "DD-PBE0": -1.98}}, "references'_moments_μB": {"the_free_atom": 3.0}, "mean_charge_levels_over_the_valence_edge_eV": {"r²SCAN": {"+2/+1": -0.47, "+1/0": 2.72, "0/−1": 3.83}, "r²SCAN+rVV10": {"+2/+1": -0.44, "+1/0": 2.79, "0/−1": 3.82}, "PBEsol": {"+2/+1": -0.68, "+1/0": 2.57, "0/−1": 3.32}, "HSE06": {"+2/+1": 0.4, "+1/0": 3.33, "0/−1": 4.49}, "DD-PBE0": {"+2/+1": 2.37, "+1/0": 5.09, "0/−1": 6.25}}, "methods_agree_on": {"the_stablest_charge": false, "the_sign_from_its_crystal": true, "the_sign_from_the_free_atom": true}, "by_charge": {"−1": {"mean_from_its_crystal_eV": {"r²SCAN": 4.63, "r²SCAN+rVV10": 4.83, "PBEsol": 4.75}, "mean_from_the_free_atom_eV": {"r²SCAN": -2.47, "r²SCAN+rVV10": -2.74, "PBEsol": -3.63, "HSE06": -1.61, "DD-PBE0": -0.58}, "r²SCAN_lowest_sites": {"cell 1": {"from_its_crystal_eV": 4.49, "charge_correction_in_that_eV": 0.51, "film's_bonds_changed": {"broken": {"Si–C": 2}}, "neighbours_Å": "C 2.07, C 2.11, Si 2.20, Si 2.24", "guest's_Bader_charge_e": -1.19, "cell's_moment_μB": 0, "highest_filled_level": {"over_the_film's_valence_edge_eV": 4.1, "share_on_the_guest": 0.65}, "lowest_empty_level": {"over_the_film's_valence_edge_eV": 7.25, "share_on_the_guest": 0.34}, "atoms_within_3.6_Å_of_the_guest_xyz": "C -1.06 -1.69 -0.52; C 1.80 1.09 -0.19; Si -0.77 2.02 -0.41; Si -1.17 -0.31 1.88; H -0.22 -2.39 -0.42; H 2.24 0.52 -1.03; H -1.31 -1.62 -1.59; H 2.43 0.92 0.69; H -1.91 -2.17 -0.01; H 1.90 2.14 -0.46; O -0.60 -1.64 2.71; O -0.98 0.95 2.94; O -2.41 2.12 -0.42; O -0.34 2.59 -1.92; O -0.38 3.29 0.58; O -2.81 -0.56 1.90"}, "cell 2": {"from_its_crystal_eV": 4.68, "charge_correction_in_that_eV": 0.53, "film's_bonds_changed": {"broken": {"Si–C": 1, "C–H": 1}}, "neighbours_Å": "H 1.53, C 2.08, Si 2.20, C 2.21, O 2.59", "guest's_Bader_charge_e": -0.47, "cell's_moment_μB": 0, "highest_filled_level": {"over_the_film's_valence_edge_eV": 4.41, "share_on_the_guest": 0.62}, "lowest_empty_level": {"over_the_film's_valence_edge_eV": 7.26, "share_on_the_guest": 0.31}, "atoms_within_3.6_Å_of_the_guest_xyz": "H -1.33 0.27 0.71; C 0.54 0.97 -1.76; Si 0.76 1.63 1.27; C -0.22 -1.57 1.54; H 1.63 0.78 -1.86; O -0.59 -2.26 -1.12; H 0.06 0.52 -2.64; H 0.44 2.06 -1.84; H 0.56 -1.51 2.31; Si 0.04 -2.86 0.33; H -1.18 -1.64 2.06; O 1.69 1.11 2.55; O -0.41 2.59 1.96; H -2.22 1.57 -1.96; O 1.75 2.79 0.59; O 1.63 -3.17 0.03"}, "cell 3": {"from_its_crystal_eV": 4.68, "charge_correction_in_that_eV": 0.52, "film's_bonds_changed": {"broken": {"Si–C": 1, "C–H": 1}}, "neighbours_Å": "H 1.53, C 2.10, Si 2.17, C 2.19", "guest's_Bader_charge_e": -0.52, "cell's_moment_μB": 0, "highest_filled_level": {"over_the_film's_valence_edge_eV": 4.46, "share_on_the_guest": 0.63}, "lowest_empty_level": {"over_the_film's_valence_edge_eV": 7.15, "share_on_the_guest": 0.36}, "atoms_within_3.6_Å_of_the_guest_xyz": "H -0.03 1.53 0.10; C -0.94 0.76 -1.71; Si -1.74 0.07 1.29; C 0.99 -1.40 1.36; H -1.46 -0.07 -2.22; H -0.19 1.15 -2.41; H 1.16 -0.90 2.32; H 0.31 -2.24 1.58; H -1.68 1.56 -1.59; H 2.52 1.45 -1.26; H -0.84 -2.99 -0.76; O -1.38 0.60 2.84; H 2.35 1.14 1.92; O -2.48 -1.41 1.54; O -3.01 1.05 0.87; Si 2.53 -2.07 0.70; H 2.26 2.59 0.07; H 1.46 2.84 -1.47"}, "cell 4": {"from_its_crystal_eV": 4.69, "charge_correction_in_that_eV": 0.54, "film's_bonds_changed": {"broken": {"Si–C": 1, "C–H": 1}}, "neighbours_Å": "H 1.63, C 2.02, H 2.17, Si 2.19, C 2.21", "guest's_Bader_charge_e": -0.43, "cell's_moment_μB": 0, "highest_filled_level": {"over_the_film's_valence_edge_eV": 4.23, "share_on_the_guest": 0.69}, "atoms_within_3.6_Å_of_the_guest_xyz": "H -1.35 0.48 0.78; C -1.20 -0.74 -1.45; H 0.46 1.47 1.54; Si -0.25 -1.79 1.24; C 1.74 -0.49 -1.26; H -1.34 0.11 -2.15; H -0.73 -1.55 -2.01; H -2.18 -1.06 -1.11; H 1.49 -1.42 -1.78; H 1.86 0.28 -2.03; C 1.50 1.80 1.78; H 2.03 2.07 0.86; H 2.04 0.97 2.24; O 0.02 -3.17 0.35; O 0.91 -1.91 2.45; O -1.66 -2.12 2.03; Si 3.32 -0.68 -0.39; O 3.13 -1.11 1.18"}}}, "0": {"mean_from_its_crystal_eV": {"r²SCAN": 3.95, "r²SCAN+rVV10": 4.1, "PBEsol": 4.26}, "mean_from_the_free_atom_eV": {"r²SCAN": -3.15, "r²SCAN+rVV10": -3.48, "PBEsol": -4.12, "HSE06": -2.54, "DD-PBE0": -1.86}, "r²SCAN_lowest_sites": {"cell 1": {"from_its_crystal_eV": 3.86, "film's_bonds_changed": {"broken": {"Si–C": 2}}, "neighbours_Å": "C 2.02, C 2.07, Si 2.25, Si 2.29", "guest's_Bader_charge_e": -0.89, "cell's_moment_μB": 1.0, "guest's_Hirshfeld_moment_μB": 0.48, "highest_filled_level": {"over_the_film's_valence_edge_eV": 2.59, "share_on_the_guest": 0.39}, "lowest_empty_level": {"over_the_film's_valence_edge_eV": 3.68, "share_on_the_guest": 0.42}, "atoms_within_3.6_Å_of_the_guest_xyz": "C 1.93 0.48 0.38; C -0.85 -1.24 -1.42; Si -0.61 2.13 -0.41; Si -1.01 -0.25 2.04; H 2.37 0.55 -0.62; H 0.00 -1.87 -1.71; H 2.40 -0.33 0.94; H -1.64 -1.86 -1.01; H -1.19 -0.69 -2.30; H 2.08 1.43 0.90; O -0.38 -1.59 2.72; O -0.06 2.55 -1.89; O -2.22 2.24 -0.41; O -0.70 1.03 2.98; O -2.63 -0.45 1.99; O -0.06 3.27 0.62"}, "cell 2": {"from_its_crystal_eV": 3.91, "film's_bonds_changed": {"broken": {"Si–C": 1, "C–H": 1}}, "neighbours_Å": "H 1.56, C 2.02, C 2.11, Si 2.25", "guest's_Bader_charge_e": -0.19, "cell's_moment_μB": 1.0, "guest's_Hirshfeld_moment_μB": 0.56, "highest_filled_level": {"over_the_film's_valence_edge_eV": 2.3, "share_on_the_guest": 0.36}, "lowest_empty_level": {"over_the_film's_valence_edge_eV": 3.43, "share_on_the_guest": 0.44}, "atoms_within_3.6_Å_of_the_guest_xyz": "H -1.07 1.12 -0.20; C 1.00 0.59 -1.66; C 0.07 -1.68 1.28; Si 0.94 1.57 1.31; H -0.97 -1.61 1.63; H 0.67 -0.05 -2.48; H 2.08 0.47 -1.49; H 0.82 1.64 -1.89; O -0.44 -2.42 -1.29; H 0.74 -1.64 2.13; Si 0.24 -3.05 0.08; O 1.87 0.88 2.47; O -0.19 2.52 2.02; H -2.05 1.30 -2.15; O 1.92 2.62 0.51"}, "cell 3": {"from_its_crystal_eV": 4.0, "film's_bonds_changed": {"broken": {"Si–C": 1}}, "neighbours_Å": "C 2.00, Si 2.21, O 2.33", "guest's_Bader_charge_e": -0.44, "cell's_moment_μB": 1.0, "guest's_Hirshfeld_moment_μB": 0.91, "highest_filled_level": {"over_the_film's_valence_edge_eV": 2.32, "share_on_the_guest": 0.83}, "lowest_empty_level": {"over_the_film's_valence_edge_eV": 3.77, "share_on_the_guest": 0.8}, "atoms_within_3.6_Å_of_the_guest_xyz": "C -0.71 -0.07 -1.87; Si -1.78 1.16 0.63; O 1.12 -0.01 2.05; H -1.44 -0.89 -1.89; H 0.10 -0.31 -2.57; H 0.97 -2.06 -1.30; H -1.23 0.82 -2.23; O 1.25 2.41 1.18; O -1.38 2.76 0.71; H 2.48 0.85 -1.83; O -3.08 1.04 -0.35; O -2.33 0.83 2.14; Si 1.60 1.52 2.48; Si 0.61 -1.24 3.03; O 0.63 -2.58 2.16; Si 0.06 3.46 0.76"}, "cell 4": {"from_its_crystal_eV": 4.04, "film's_bonds_changed": {"broken": {"Si–C": 1, "C–H": 1}}, "neighbours_Å": "H 1.56, C 2.02, C 2.08, Si 2.26", "guest's_Bader_charge_e": -0.17, "cell's_moment_μB": 1.0, "guest's_Hirshfeld_moment_μB": 0.55, "highest_filled_level": {"over_the_film's_valence_edge_eV": 2.31, "share_on_the_guest": 0.38}, "lowest_empty_level": {"over_the_film's_valence_edge_eV": 3.39, "share_on_the_guest": 0.43}, "atoms_within_3.6_Å_of_the_guest_xyz": "H -0.56 1.14 0.91; C -1.84 -0.24 -0.78; C 1.81 -0.36 -0.98; Si -0.21 -1.56 1.62; H 1.60 -1.37 -1.35; H -2.00 0.56 -1.52; H -1.91 -1.22 -1.27; H 1.84 0.34 -1.83; H -2.62 -0.17 -0.01; H 0.88 1.71 2.24; O 0.02 -2.96 0.82; O 0.98 -1.44 2.75; O -1.62 -1.61 2.43; Si 3.41 -0.35 -0.06; O 3.16 -0.65 1.52; H 2.16 2.54 1.34"}}}, "+1": {"mean_from_its_crystal_eV": {"r²SCAN": 4.38, "r²SCAN+rVV10": 4.38, "PBEsol": 4.52}, "mean_from_the_free_atom_eV": {"r²SCAN": -2.72, "r²SCAN+rVV10": -3.19, "PBEsol": -3.86, "HSE06": -2.31, "DD-PBE0": -1.98}, "r²SCAN_lowest_sites": {"cell 1": {"from_its_crystal_eV": 4.29, "charge_correction_in_that_eV": 0.44, "film's_bonds_changed": {"broken": {"Si–C": 2, "C–H": 3}, "made": {"Si–C": 1, "C–H": 2}}, "neighbours_Å": "H 1.55, C 2.03, C 2.03, O 2.23, O 2.51", "guest's_Bader_charge_e": 0.19, "cell's_moment_μB": 0, "highest_filled_level": {"over_the_film's_valence_edge_eV": 0.17, "share_on_the_guest": 0.71}, "lowest_empty_level": {"over_the_film's_valence_edge_eV": 3.9, "share_on_the_guest": 0.39}, "atoms_within_3.6_Å_of_the_guest_xyz": "H -1.35 -0.23 0.73; C 0.12 -1.99 0.37; C -1.42 -0.06 -1.46; O 1.71 0.23 -1.42; Si -0.40 0.59 2.18; O 0.50 2.34 -0.77; H 1.17 -2.17 0.63; H -1.70 -1.11 -1.58; H -0.96 0.33 -2.37; H -0.13 -2.54 -0.54; O 1.09 -0.02 2.38; H -2.30 0.52 -1.22; H -0.52 -2.34 1.18; Si 1.69 1.85 -1.79; O -0.49 2.17 2.40; H -2.88 1.83 0.48; Si 2.15 -0.99 -2.51; O -1.43 -0.13 3.18; H -0.09 -1.95 -2.94"}, "cell 2": {"from_its_crystal_eV": 4.51, "charge_correction_in_that_eV": 0.47, "film's_bonds_changed": {"broken": {"Si–C": 1, "C–H": 1}}, "neighbours_Å": "H 1.54, C 1.82, O 2.28, Si 2.32, O 2.50", "guest's_Bader_charge_e": 0.04, "cell's_moment_μB": 0, "highest_filled_level": {"over_the_film's_valence_edge_eV": -0.4, "share_on_the_guest": 0.67}, "lowest_empty_level": {"over_the_film's_valence_edge_eV": 2.33, "share_on_the_guest": 0.37}, "atoms_within_3.6_Å_of_the_guest_xyz": "H -0.35 0.20 -1.48; C 1.77 0.30 -0.29; O -2.16 -0.67 0.27; Si 0.05 2.29 -0.39; O 0.71 -0.96 2.20; H 2.51 0.17 0.51; H 2.21 0.66 -1.23; H -0.98 1.67 2.46; O -1.40 2.86 0.10; O -1.12 -2.93 0.81; Si -2.23 -1.92 1.37; O 1.21 3.01 0.49; O 0.31 2.64 -1.96; H 2.39 -2.36 -0.08; Si -0.46 -0.57 3.33; Si -3.43 -0.15 -0.68; O -3.08 1.34 -1.21; O -1.82 -1.31 2.80"}, "cell 3": {"from_its_crystal_eV": 4.35, "charge_correction_in_that_eV": 0.5, "film's_bonds_changed": {"broken": {"Si–C": 1, "C–H": 1}}, "neighbours_Å": "H 1.54, C 1.82, H 2.15, O 2.34, Si 2.35, O 2.38", "guest's_Bader_charge_e": 0.06, "cell's_moment_μB": 0, "highest_filled_level": {"over_the_film's_valence_edge_eV": -0.42, "share_on_the_guest": 0.65}, "lowest_empty_level": {"over_the_film's_valence_edge_eV": 2.61, "share_on_the_guest": 0.36}, "atoms_within_3.6_Å_of_the_guest_xyz": "H 1.33 0.75 0.21; C -0.77 1.61 -0.38; H -1.78 -1.14 0.40; O 1.17 -1.46 -1.41; Si -0.39 0.65 2.22; O 0.74 -2.05 0.97; H -1.81 1.66 -0.75; H -2.15 -0.57 -1.30; H -0.30 2.58 -0.24; C -2.42 -1.25 -0.49; Si 1.38 -2.72 -0.38; O 0.40 -0.52 3.05; Si 1.45 -1.61 2.44; O 0.23 2.09 2.57; H -2.31 -2.26 -0.86; O -1.94 0.58 2.67; Si 1.60 -1.11 -2.99; O 2.82 -0.88 2.03"}, "cell 4": {"from_its_crystal_eV": 4.37, "charge_correction_in_that_eV": 0.45, "film's_bonds_changed": {"broken": {"Si–C": 1, "C–H": 1}}, "neighbours_Å": "H 1.56, C 1.82, O 2.24, Si 2.26, O 2.28", "guest's_Bader_charge_e": 0.02, "cell's_moment_μB": 0, "highest_filled_level": {"over_the_film's_valence_edge_eV": -0.15, "share_on_the_guest": 0.69}, "lowest_empty_level": {"over_the_film's_valence_edge_eV": 3.0, "share_on_the_guest": 0.26}, "atoms_within_3.6_Å_of_the_guest_xyz": "H 1.41 0.23 -0.62; C 0.77 -0.49 1.58; O -2.08 -0.70 0.46; Si 0.41 2.16 0.50; O -0.86 0.65 -2.01; H 1.18 -1.49 1.70; H 0.83 0.10 2.50; O -0.59 -2.60 -0.31; Si -1.75 -2.31 0.76; O -0.01 2.91 -0.89; O 1.95 2.49 0.87; Si -0.48 2.26 -2.32; O -0.47 2.76 1.74; O -0.27 -1.77 -2.77; Si -3.13 0.39 1.15; Si -1.32 -0.58 -3.05; Si 0.17 -2.92 -1.72; O -1.17 -2.36 2.26; O -2.40 1.08 2.42; O 1.76 -2.79 -1.44"}}}, "+2": {"mean_from_its_crystal_eV": {"r²SCAN": 8.0, "r²SCAN+rVV10": 7.9, "PBEsol": 8.03}, "mean_from_the_free_atom_eV": {"r²SCAN": 0.89, "r²SCAN+rVV10": 0.33, "PBEsol": -0.34, "HSE06": 0.86, "DD-PBE0": 0.62}, "r²SCAN_lowest_sites": {"cell 1": {"from_its_crystal_eV": 7.94, "charge_correction_in_that_eV": 1.83, "film's_bonds_changed": {"broken": {"Si–C": 2, "C–H": 3}, "made": {"Si–C": 1, "C–H": 2}}, "neighbours_Å": "H 1.59, C 2.01, C 2.02, O 2.17, O 2.33, O 2.46", "guest's_Bader_charge_e": 0.8, "cell's_moment_μB": 1.0, "guest's_Hirshfeld_moment_μB": 0.79, "lowest_empty_level": {"over_the_film's_valence_edge_eV": -1.33, "share_on_the_guest": 0.68}, "atoms_within_3.6_Å_of_the_guest_xyz": "H -1.34 -0.08 0.86; C -1.36 -0.14 -1.47; C 0.22 -1.96 0.47; O 1.67 0.13 -1.39; O 0.48 2.18 -0.66; Si -0.49 0.57 2.34; O 1.06 0.12 2.22; H 1.28 -2.05 0.71; H -1.70 -1.18 -1.44; H 0.03 -2.53 -0.45; H -0.89 0.11 -2.42; H -2.22 0.48 -1.25; H -0.41 -2.29 1.28; Si 1.67 1.76 -1.76; O -0.74 2.12 2.46; H -2.92 1.81 0.47; Si 2.17 -1.10 -2.48; O -1.37 -0.33 3.30"}, "cell 2": {"from_its_crystal_eV": 7.93, "charge_correction_in_that_eV": 1.96, "film's_bonds_changed": "none", "neighbours_Å": "O 2.09, O 2.10, O 2.12, O 2.13, O 2.60", "guest's_Bader_charge_e": 1.08, "cell's_moment_μB": 1.0, "guest's_Hirshfeld_moment_μB": 0.83, "highest_filled_level": {"over_the_film's_valence_edge_eV": -1.16, "share_on_the_guest": 0.77}, "lowest_empty_level": {"over_the_film's_valence_edge_eV": 0.61, "share_on_the_guest": 0.77}, "atoms_within_3.6_Å_of_the_guest_xyz": "O 1.03 0.75 -1.66; O -0.77 -0.98 1.70; O 2.00 0.36 0.58; O -1.85 -0.37 -0.97; O -0.39 2.20 1.33; Si 2.39 1.28 -0.79; O 0.94 -2.75 0.75; Si 0.47 -2.07 2.14; Si -1.51 -1.61 -2.09; O -0.78 -2.76 -1.22; O -2.46 2.08 -0.30; O -0.44 -0.91 -3.10; Si 2.37 0.25 2.23; Si 0.89 -0.01 -3.17; Si -2.05 2.25 1.27; Si -3.11 0.77 -0.97; O 1.65 -1.12 2.70; O -2.61 0.89 1.98; Si -2.16 -0.53 2.59; Si 0.64 -3.41 -0.72"}, "cell 3": {"from_its_crystal_eV": 8.1, "charge_correction_in_that_eV": 1.87, "film's_bonds_changed": "none", "neighbours_Å": "H 1.73, O 2.00, O 2.01, O 2.11", "guest's_Bader_charge_e": 1.01, "cell's_moment_μB": 1.0, "guest's_Hirshfeld_moment_μB": 0.84, "highest_filled_level": {"over_the_film's_valence_edge_eV": -1.78, "share_on_the_guest": 0.8}, "lowest_empty_level": {"over_the_film's_valence_edge_eV": -0.32, "share_on_the_guest": 0.76}, "atoms_within_3.6_Å_of_the_guest_xyz": "H -0.63 1.10 1.17; O 0.86 1.32 -1.23; O -0.96 -1.44 1.02; O 0.06 -1.76 -1.16; C 0.31 1.84 1.30; H 0.93 1.50 2.13; Si -1.16 -2.53 -0.28; Si 1.19 2.61 -0.16; H -0.42 2.57 1.68; Si 1.71 0.80 -2.61; H -1.69 2.42 -1.38; O 0.84 -0.41 -3.21; Si -1.46 -1.42 2.68; O -1.87 0.13 2.82; Si 0.74 -1.94 -2.70; H -3.05 -1.34 -1.25"}, "cell 4": {"from_its_crystal_eV": 8.01, "charge_correction_in_that_eV": 1.81, "film's_bonds_changed": {"broken": {"Si–C": 1, "C–H": 1}, "made": {"C–O": 1}}, "neighbours_Å": "H 1.56, C 1.99, O 2.14, O 2.27, Si 2.33", "guest's_Bader_charge_e": 0.24, "cell's_moment_μB": 1.0, "guest's_Hirshfeld_moment_μB": 0.81, "lowest_empty_level": {"over_the_film's_valence_edge_eV": -0.68, "share_on_the_guest": 0.69}, "atoms_within_3.6_Å_of_the_guest_xyz": "H 1.49 0.26 -0.39; C 0.46 -0.76 1.78; O -0.72 0.80 -1.86; O -2.11 -0.66 0.51; Si 0.67 2.13 0.66; H 1.39 -1.31 1.60; H 0.55 -0.15 2.66; Si -1.69 -2.19 0.95; O -0.56 -1.86 2.20; O -0.89 -2.80 -0.28; O -0.24 -1.61 -2.53; O 0.26 2.92 -0.71; Si -1.27 -0.42 -2.90; Si -0.24 2.40 -2.18; O -0.21 2.63 1.92; Si 0.13 -2.86 -1.57; O 1.63 -2.65 -1.02; Si -3.10 0.54 1.15; O 2.23 2.30 0.99; O -2.33 1.14 2.44"}}}}, "doubts": ["Some of these results are doubtful; see the notes after them."], "notes_on_the_results": {"doubts": ["At charge +2, the cells' sites rank quite differently in DD-PBE0 than in r²SCAN, so the mean there is probably too high, and its levels unsure."]}, "run_times": ["the guest's starting places, by geometry alone, 4 runs: 18 to 21 s each on 4 vCPUs (AMD EPYC).", "relaxations with a learned potential, and not DFT, 32 runs (145 atoms): 4 to 43 s each on one shared H100.", "relaxations at each charge, in r²SCAN at the searches' cutoff, in our DFT code, 4 runs (145 atoms): 212 to 256 s each on one H200.", "single points in r²SCAN, then r²SCAN+rVV10, then PBEsol, with the search for lower states, in our DFT code, 20 runs (144 to 145 atoms): 49 to 400 s each on 8 vCPUs (AMD EPYC, Intel Xeon).", "single points in HSE06, then DD-PBE0, with the search for lower states, in our DFT code, 16 runs (144 to 145 atoms): 18 to 41 s each on one H200.", "relaxations at each charge, in r²SCAN at the searches' cutoff, in our DFT code, 3 runs (145 atoms): 887 to 1,320 s each on 4 vCPUs (AMD EPYC, Intel Xeon).", "single points in HSE06, then DD-PBE0, with the search for lower states, in our DFT code, 4 runs (145 atoms): 820 to 2,139 s each on 16 vCPUs (AMD EPYC, Intel Xeon).", "relaxations of the film with the guest taken out, in r²SCAN at the searches' cutoff, in our DFT code, 4 runs (144 atoms): 382 to 612 s each on 4 vCPUs (AMD EPYC, Intel Xeon).", "single points in r²SCAN, with the search for lower states, in our DFT code, 4 runs (144 atoms): 42 to 187 s each on 8 vCPUs (AMD EPYC, Intel Xeon).", "the free atom in r²SCAN, in our DFT code (1 atoms): 272 s on 8 vCPUs (AMD EPYC).", "the free atom in r²SCAN+rVV10, in our DFT code (1 atoms): 353 s on 8 vCPUs (AMD EPYC).", "the free atom in PBEsol, in our DFT code (1 atoms): 389 s on 8 vCPUs (AMD EPYC).", "the free atom in HSE06, in our DFT code (1 atoms): 138 s on 8 vCPUs (AMD EPYC).", "the free atom in DD-PBE0, in our DFT code (1 atoms): 142 s on 8 vCPUs (AMD EPYC).", "the guest's own crystal, relaxed in r²SCAN, in our DFT code (1 atoms): 13 s on 8 vCPUs (AMD EPYC).", "the guest's own crystal, relaxed in r²SCAN+rVV10, in our DFT code (1 atoms): 15 s on 8 vCPUs (AMD EPYC).", "the guest's own crystal, relaxed in PBEsol, in our DFT code (1 atoms): 10 s on 8 vCPUs (AMD EPYC)."]}